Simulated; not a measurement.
{"formula": "Y12Co6Ag", "space_group": "Im-3", "property": "magnetic ground state among collinear orders", "method": {"name": "r²SCAN", "program": "dft", "known_error": "On metals of V to Ni other than oxides and halides in our tests, it told rightly whether a magnet has a net moment or is an antiferromagnet in 82 of 96, made strong magnets' net moments 14% too large on average, and gave moments to 13 of 22 that have no magnetic order. Its competing phases and elements may have used any of our builds. Put on one zero, their energies agreed within 0.13 meV per atom in nine of ten, but about one magnetic run in fifty ended in another state."}, "notes": ["The moments are spins alone, and a site's is that within a sphere whose radius is about 0.4 of its atom's shortest bond.", "The polarisation is averaged over about 0.1 eV.", "Moments that are too large can reverse the polarisation's sign, as they do in iron.", "r²SCAN puts the magnetic metals Cr, Fe and Co too low in energy beside many of their compounds, so one that has been made can seem unstable, most of all where that element is among its competing phases.", "In our tests r²SCAN made most magnetic metals' net moments too large, a few by over half. A weak moment can be several times too large, and even a large one may not be real."], "caution": "Some of these results are doubtful; see the notes after them.", "values": {"magnetic_order": "ferrimagnetic", "kind_of_order_is_decided_in_this_method": true, "net_moment_μB_per_formula_unit": 0.73, "magnetisation_T": 0.019, "site_moments_μB": {"Y": 0.14, "Co": -0.91, "Ag": 0.18}, "spin_polarisation_at_fermi_level_percent": 38, "list_of_orders": [{"order": "parallel spins on Co", "energy_meV_per_magnetic_atom": 0}, {"order": "spins opposed in 1/3 of the Co–Co pairs at 3.92 Å", "energy_meV_per_magnetic_atom": 11.3}, {"order": "spins opposed in 2/3 of the Co–Co pairs at 3.92 Å", "energy_meV_per_magnetic_atom": 15.5}, {"order": "spins opposed in all of the Co–Co pairs at 3.92 Å", "energy_meV_per_magnetic_atom": 17.5}]}, "structure": {"cell": {"a": 9.703}, "sites": [["Y", "24g", 0, 0.1924, 0.3023], ["Co", "12e", 0.1113, 0, 0.5], ["Ag", "2a", 0, 0, 0]], "relaxed_in": "r²SCAN", "starting_structure": "a calculated one from the Alexandria database"}, "ground_state": {"method": "r²SCAN", "program": "dft", "energy_above_hull_meV_per_atom": 32}, "notes_on_the_results": {"notes": ["By their coarse meshes of k-points, the list's energies can be several meV off.", "The sites' moments are largely cancelled by an opposed spin that is spread over the other atoms and between them.", "This is the lowest state found from eight collinear starts. The list's distances and energies, per Co, are from rougher runs with fewer k-points, on the structure relaxed from parallel spins. With the two compared states relaxed and with the full k-points, the best other state whose large spins aren't parallel lies 9.8 meV per Co higher. The list leaves out the state without moments, which lies at +37.", "It isn't a half-metal: the majority spin has a gap of 0.09 eV, but the Fermi level lies 0.14 eV below it."]}}